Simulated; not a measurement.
{"formula": "PbZrS3", "space_group": "Pnma", "property": "electronic permittivity and Born charges", "method": {"name": "HSE06 perturbation theory, with the ions held, on the structure from r²SCAN", "program": "dft", "known_error": "In our tests of HSE06 on 19 crystals without moments, the electronic permittivity was typically 2% from the measured one, and at worst 35% too low."}, "notes": ["The indices and the reflectance, at normal incidence, hold well below the gap and above the vibrations, and the polarisability is by Clausius and Mossotti's relation. A single permittivity is a mean over directions, and the single index and the reflectance follow from the mean electronic permittivity. The principal indices are listed lowest first, and the birefringence is their spread.", "Tensors have x along a and y in the plane of a and b, and a Born tensor is that of the atom at its site's listed position, with a row for each direction of the field. An element's sites are numbered in the structure's order.", "The structure's stability wasn't tested in HSE06.", "The values leave out spin–orbit coupling."], "caution": "Some of these results are doubtful; see the notes after them.", "structure": {"cell": {"a": 9.239, "b": 3.801, "c": 14.027}, "sites": [["Pb", "4c", 0.026, 0.25, 0.1734], ["Zr", "4c", 0.1659, 0.25, 0.5482], ["S", "4c", 0.0084, 0.25, 0.3952], ["S", "4c", 0.1708, 0.25, 0.9897], ["S", "4c", 0.2717, 0.25, 0.714]], "relaxed_in": "r²SCAN", "starting_structure": "a measured one from the Crystallography Open Database"}, "values": {"electronic_permittivity": 7.43, "refractive_index": 2.73, "principal_refractive_indices": [2.601, 2.708, 2.862], "birefringence": 0.261, "reflectance_below_the_gap": 0.215, "electronic_polarisability_Å3_per_formula_unit": 20.0, "electronic_permittivity_tensor": [[7.33, 0, 0], [0, 8.19, 0], [0, 0, 6.76]], "born_charges_e": [{"site": "Pb", "mean": 3.21, "tensor": [[3.18, 0, -0.26], [0, 3.09, 0], [-0.63, 0, 3.36]]}, {"site": "Zr", "mean": 4.92, "tensor": [[4.74, 0, 1.29], [0, 6.69, 0], [1.23, 0, 3.35]]}, {"site": "S1", "mean": -2.86, "tensor": [[-2.65, 0, -0.38], [0, -3.2, 0], [-0.65, 0, -2.72]]}, {"site": "S2", "mean": -2.78, "tensor": [[-2.58, 0, -0.63], [0, -3.95, 0], [0.1, 0, -1.81]]}, {"site": "S3", "mean": -2.5, "tensor": [[-2.68, 0, -0.67], [0, -2.63, 0], [-0.39, 0, -2.18]]}]}, "ground_state": {"method": "r²SCAN", "program": "dft", "energy_above_hull_meV_per_atom": 0, "magnetic_order": "none"}, "notes_on_the_results": {"notes": ["Those differ slightly, which adds to the error of any difference between the runs, and can by itself fail a check.", "The field's first k-mesh was too coarse, so HSE06's response is from a finer one.", "The remaining notes are on the crystal's structure and ground state.", "Spin–orbit coupling narrows the gap in r²SCAN little, if at all. In our tests on such compounds of Pb, Bi or Po, that gap was typically 20 to 30% narrower than HSE06's, which may itself be too wide."]}, "run_times": {"this_property": ["HSE06 single point (20 atoms, 12 k-points): 23 s on 16 vCPUs (Intel Xeon).", "HSE06 DFPT permittivity and Born charges with their ground state, 2 runs (20 atoms): 14 min (12 k-points) and 48 min (32 k-points) on 32 vCPUs (Intel Xeon).", "r²SCAN DFPT permittivity and Born charges with their ground state (20 atoms, 12 k-points): 1.7 min on 16 vCPUs (Intel Xeon).", "r²SCAN DFPT permittivity and Born charges with their ground state (20 atoms, 36 k-points, further k-points of its own for the field's response): 50 s on 16 vCPUs (AMD EPYC).", "Together these used 34 vCPU-hours."]}}